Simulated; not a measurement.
{"formula": "LaAs2P3", "space_group": "P2_1/m", "property": "plasma frequency and Fermi velocity", "method": {"name": "r²SCAN", "program": "The DFT code and BoltzTraP2 26.3.1", "known_error": "In our tests on 28 metals, its plasma frequencies missed the measured ones by 13% in the median and were mostly too high, most of all in the magnets Fe and FeSn, at 1.7 and 2.6 times the measured."}, "notes": ["BoltzTraP2 interpolated the bands from 623 irreducible k-points. The sums over the Fermi surface are at 300 K, without spin–orbit coupling. The plasma frequency is Drude's, unscreened. All electrons are taken to have one mean free path λ, which isn't calculated. Correlations that make electrons heavier are left out."], "caution": "Some of these results are doubtful; see the notes after them.", "values": {"plasma_frequency_eV": 0.48, "rms_fermi_velocity_1e5_m_per_s": 2.07, "resistivity_times_mean_free_path_1e-16_ohm_m2": 469, "lowest_plasma_frequency_eV": 0.32, "highest_plasma_frequency_eV": 0.55, "resistivity_times_mean_free_path_along_best_axis_1e-16_ohm_m2": 366, "resistivity_times_mean_free_path_along_worst_axis_1e-16_ohm_m2": 913}, "structure": {"cell": {"a": 4.967, "b": 9.854, "c": 5.771, "beta": 107.26}, "sites": [["La", "2e", 0.0807, 0.25, 0.3861], ["As", "4f", 0.2785, 0.5517, 0.3778], ["P", "2e", 0.2837, 0.25, 0.9325], ["P", "4f", 0.3841, 0.593, 0.0219]], "relaxed_in": "r²SCAN", "starting_structure": "a calculated one, made by putting other elements into a structure from the Materials Project or the Crystallography Open Database and relaxing it with the learned potential PET-OMat"}, "ground_state": {"method": "r²SCAN", "program": "dft", "energy_above_hull_meV_per_atom": 11, "magnetic_order": "none"}, "notes_on_the_results": {"notes": ["The plasma frequency is 0.55 eV along b, 0.54 at 8° from the normal to the bc plane and 0.32 at 8° from c, with a root mean square of 0.48. On their own k-mesh, these sums have 0.047 states per eV and atom at the Fermi level.", "The resistivity times λ is 366 × 10⁻¹⁶ Ω m² along b, 389 at 5° from the normal to the bc plane and 913 at 5° from c, with a harmonic mean of 469.", "In this method it has few carriers, whose number rests on a slight overlap of the bands, so these figures are only rough.", "The remaining notes are on the crystal's structure and ground state.", "The ground state's bands, in r²SCAN, touch or overlap only slightly, and that functional can close a real gap."]}, "run_times": {"this_property": ["r²SCAN single point with band energies, 5 runs (12 atoms, 168 k-points): from 11 s (bands at 93 k-points) to 36 s (bands at 623 k-points) on 16 vCPUs (AMD EPYC), summing to 1.8 min.", "BoltzTraP2, band interpolation and Boltzmann transport, 3 runs (12 atoms): from 2 s (4 bands, 237 irreducible k-points) to 3 s (3 bands, 623 irreducible k-points) on 4 vCPUs (AMD EPYC), summing to 8 s.", "Together these used 29 vCPU-minutes."]}}